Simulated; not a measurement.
{"series": "added Cl (3/4 for each (1×1) cell), on bare close-packed faces of the class: metal", "what_changes": "the material, and with it the slab's cell and thickness", "about": "These values are gathered from the members' own records, and the series may have further members that aren't given here. A pair of members is compared in the methods that have both. The methods disagree on it if two put it in opposite orders, each by more than any stated margin, and it's otherwise too close to tell if one is within that margin. Signs are counted likewise. A percentage is null where the mean size is within the margin. Agreement between methods doesn't show that they're right.", "quantities": [{"quantity": "the mean energy of 1/2 Cl₂(g) → Cl(surface), in eV", "methods_and_checks": [{"for": ["bare Ag(111), at 10.4 per nm²", "bare Al(111), at 10.9 per nm²", "bare Au(111), at 10.3 per nm²", "bare Cu(111), at 13.7 per nm²", "bare Ir(111), at 11.8 per nm²", "bare Pd(111), at 11.4 per nm²", "bare Pt(111), at 11.2 per nm²", "bare Rh(111), at 12.1 per nm²", "bare Ru(0001), at 11.9 per nm²", "bare Ti(0001), at 10.1 per nm²"], "about": "r²SCAN+rVV10, on the lowest structures that a search on learned potentials and DFT's relaxations found. A mean or a change counts from the starting surface. RPBE and rev-vdW-DF2 are single points on the r²SCAN+rVV10 structures and lattice, and of those only rev-vdW-DF2 has dispersion. The cell keeps the untreated lattice, so a modified layer can be strained. Energies have no zero-point, thermal or spin–orbit terms, and none is a barrier. Against measurements, r²SCAN+rVV10 overbound atoms on metals by a mean 12% of their bonds (28% for halogens), where RPBE erred by 5%, and its shifts of levels were off by 38%. Both missed our marks."}, {"for": ["bare Co(0001), at 14.3 per nm²", "bare Ni(111), at 14.4 per nm²"], "about": "r²SCAN+rVV10, on the lowest structures that a search on learned potentials and DFT's relaxations found. A mean or a change counts from the starting surface. The cell keeps the untreated lattice, so a modified layer can be strained. Energies have no zero-point, thermal or spin–orbit terms, and none is a barrier. Against measurements, r²SCAN+rVV10 overbound atoms on metals by a mean 12% of their bonds (28% for halogens), where RPBE erred by 5%, and its shifts of levels were off by 38%. Both missed our marks."}], "members": [{"member": "bare Ag(111), at 10.4 per nm²", "note": "Back bonds broken in the cell: 35. Added atoms that lie beneath a neighbour: 7. Atoms other than H, N, O, S and halogens that lie over 1.2 Å from the starting places that they best match: 12 Ag (up to 3.3 Å; 3 lifted by over 1.5 Å, and at most 3.2). With so many moved, another matching of the atoms could give far fewer broken and new bonds. New bonds among the surface's own atoms: 15 Ag–Ag. All the atoms left in one of its planes have slid sideways, and so changed their partners.", "r²SCAN+rVV10": -1.6, "RPBE": -0.94, "rev-vdW-DF2": -1.3}, {"member": "bare Al(111), at 10.9 per nm²", "note": "Back bonds broken in the cell: 17. Added atoms that lie beneath a neighbour: 4. Atoms other than H, N, O, S and halogens that lie over 1.2 Å from the starting places that they best match: 2 Al (up to 5.1 Å; 2 lifted by over 1.5 Å, and at most 3.6).", "r²SCAN+rVV10": -2.34, "RPBE": -1.88, "rev-vdW-DF2": -2.2}, {"member": "bare Au(111), at 10.3 per nm²", "note": "Back bonds broken in the cell: 9. Added atoms that lie beneath a neighbour: 2. Atoms other than H, N, O, S and halogens that lie over 1.2 Å from the starting places that they best match: 1 Au (up to 5.5 Å; 1 lifted by over 1.5 Å, and at most 3.6).", "r²SCAN+rVV10": -1.0, "RPBE": -0.41, "rev-vdW-DF2": -0.82}, {"member": "bare Co(0001), at 14.3 per nm²", "note": "Back bonds broken in the cell: 9. Added atoms that lie beneath a neighbour: 2. Atoms other than H, N, O, S and halogens that lie over 1.2 Å from the starting places that they best match: 1 Co (up to 4.2 Å; 1 lifted by over 1.5 Å, and at most 3.9). Its own record lists a doubt.", "r²SCAN+rVV10": -1.88, "RPBE": -1.08, "rev-vdW-DF2": -1.52}, {"member": "bare Cu(111), at 13.7 per nm²", "note": "Back bonds broken in the cell: 23. Added atoms that lie beneath a neighbour: 4. Atoms other than H, N, O, S and halogens that lie over 1.2 Å from the starting places that they best match: 3 Cu (up to 6.0 Å; 3 lifted by over 1.5 Å, and at most 4.5).", "r²SCAN+rVV10": -1.63, "RPBE": -1.03, "rev-vdW-DF2": -1.4}, {"member": "bare Ir(111), at 11.8 per nm²", "note": "Back bonds broken in the cell: 9. Added atoms that lie beneath a neighbour: 1. Atoms other than H, N, O, S and halogens that lie over 1.2 Å from the starting places that they best match: 1 Ir (up to 5.2 Å; 1 lifted by over 1.5 Å, and at most 2.6). New bonds among the surface's own atoms: 1 Ir–Ir.", "r²SCAN+rVV10": -1.5, "RPBE": -0.8, "rev-vdW-DF2": -1.3}, {"member": "bare Ni(111), at 14.4 per nm²", "note": "Back bonds broken in the cell: 16. Added atoms that lie beneath a neighbour: 5. Atoms other than H, N, O, S and halogens that lie over 1.2 Å from the starting places that they best match: 2 Ni (up to 3.1 Å; 2 lifted by over 1.5 Å, and at most 3.1). Its own record lists a doubt.", "r²SCAN+rVV10": -1.72, "RPBE": -0.85, "rev-vdW-DF2": -1.33}, {"member": "bare Pd(111), at 11.4 per nm²", "note": "Back bonds broken in the cell: 16. Added atoms that lie beneath a neighbour: 4. Atoms other than H, N, O, S and halogens that lie over 1.2 Å from the starting places that they best match: 2 Pd (up to 3.2 Å; 2 lifted by over 1.5 Å, and at most 3.1). Its own record lists a doubt.", "r²SCAN+rVV10": -1.46, "RPBE": -0.8, "rev-vdW-DF2": -1.25}, {"member": "bare Pt(111), at 11.2 per nm²", "note": "Back bonds broken in the cell: 9. Added atoms that lie beneath a neighbour: 2. Atoms other than H, N, O, S and halogens that lie over 1.2 Å from the starting places that they best match: 1 Pt (up to 5.0 Å; 1 lifted by over 1.5 Å, and at most 3.4). Its own record lists a doubt.", "r²SCAN+rVV10": -1.31, "RPBE": -0.68, "rev-vdW-DF2": -1.13}, {"member": "bare Rh(111), at 12.1 per nm²", "note": "Back bonds broken in the cell: 9. Added atoms that lie beneath a neighbour: 3. Atoms other than H, N, O, S and halogens that lie over 1.2 Å from the starting places that they best match: 1 Rh (up to 5.2 Å; 1 lifted by over 1.5 Å, and at most 3.6). Its own record lists a doubt.", "r²SCAN+rVV10": -1.6, "RPBE": -0.94, "rev-vdW-DF2": -1.39}, {"member": "bare Ru(0001), at 11.9 per nm²", "note": "The added atoms lie on the surface, and break none of its back bonds.", "r²SCAN+rVV10": -2.05, "RPBE": -1.19, "rev-vdW-DF2": -1.84}, {"member": "bare Ti(0001), at 10.1 per nm²", "note": "The added atoms lie on the surface, and break none of its back bonds. Its own record lists a doubt.", "r²SCAN+rVV10": -3.72, "RPBE": -2.91, "rev-vdW-DF2": -3.49}], "agreement": {"margin": 0.03, "RPBE against r²SCAN+rVV10": {"on_each_member's_sign": {"agree": 12, "disagree": 0}, "on_each_pair's_order": {"agree": 59, "disagree": 3, "too_close_to_tell": 4}, "mean_difference": 0.692, "mean_absolute_difference_as_percent_of_the_mean_size": 38.1, "mean_absolute_difference_in_changes_between_members_as_percent_of_their_mean_size": 20.6}, "rev-vdW-DF2 against r²SCAN+rVV10": {"on_each_member's_sign": {"agree": 12, "disagree": 0}, "on_each_pair's_order": {"agree": 58, "disagree": 2, "too_close_to_tell": 6}, "mean_difference": 0.237, "mean_absolute_difference_as_percent_of_the_mean_size": 13.0, "mean_absolute_difference_in_changes_between_members_as_percent_of_their_mean_size": 11.9}}}, {"quantity": "the change of the work function, in eV", "methods_and_checks": [{"for": ["bare Ag(111), at 10.4 per nm²", "bare Al(111), at 10.9 per nm²", "bare Au(111), at 10.3 per nm²", "bare Cu(111), at 13.7 per nm²", "bare Ir(111), at 11.8 per nm²", "bare Pd(111), at 11.4 per nm²", "bare Pt(111), at 11.2 per nm²", "bare Rh(111), at 12.1 per nm²"], "about": "r²SCAN+rVV10, on the lowest structures that a search on learned potentials and DFT's relaxations found. A mean or a change counts from the starting surface. RPBE and rev-vdW-DF2 are single points on the r²SCAN+rVV10 structures and lattice, and of those only rev-vdW-DF2 has dispersion. The cell keeps the untreated lattice, so a modified layer can be strained. Energies have no zero-point, thermal or spin–orbit terms, and none is a barrier. Against measurements, r²SCAN+rVV10 overbound atoms on metals by a mean 12% of their bonds (28% for halogens), where RPBE erred by 5%, and its shifts of levels were off by 38%. Both missed our marks. A rebuilt layer's shift of levels depends on the structure that its search ended in, which all the methods share. In 76 such layers a second search moved it by a mean 22% (0.24 eV) in r²SCAN+rVV10, and by up to 2 eV, with a change of sign. It moved 78 plain overlayers' shifts by a mean 4%, and seven of those by 0.05 to 0.5 eV."}, {"for": ["bare Co(0001), at 14.3 per nm²", "bare Ni(111), at 14.4 per nm²"], "about": "r²SCAN+rVV10, on the lowest structures that a search on learned potentials and DFT's relaxations found. A mean or a change counts from the starting surface. The cell keeps the untreated lattice, so a modified layer can be strained. Energies have no zero-point, thermal or spin–orbit terms, and none is a barrier. Against measurements, r²SCAN+rVV10 overbound atoms on metals by a mean 12% of their bonds (28% for halogens), where RPBE erred by 5%, and its shifts of levels were off by 38%. Both missed our marks. A rebuilt layer's shift of levels depends on the structure that its search ended in, which all the methods share. In 76 such layers a second search moved it by a mean 22% (0.24 eV) in r²SCAN+rVV10, and by up to 2 eV, with a change of sign. It moved 78 plain overlayers' shifts by a mean 4%, and seven of those by 0.05 to 0.5 eV."}, {"for": ["bare Ru(0001), at 11.9 per nm²", "bare Ti(0001), at 10.1 per nm²"], "about": "r²SCAN+rVV10, on the lowest structures that a search on learned potentials and DFT's relaxations found. A mean or a change counts from the starting surface. RPBE and rev-vdW-DF2 are single points on the r²SCAN+rVV10 structures and lattice, and of those only rev-vdW-DF2 has dispersion. The cell keeps the untreated lattice, so a modified layer can be strained. Energies have no zero-point, thermal or spin–orbit terms, and none is a barrier. Against measurements, r²SCAN+rVV10 overbound atoms on metals by a mean 12% of their bonds (28% for halogens), where RPBE erred by 5%, and its shifts of levels were off by 38%. Both missed our marks."}], "members": [{"member": "bare Ag(111), at 10.4 per nm²", "r²SCAN+rVV10": 1.19, "RPBE": 1.17, "rev-vdW-DF2": 1.03}, {"member": "bare Al(111), at 10.9 per nm²", "r²SCAN+rVV10": 1.53, "RPBE": 1.56, "rev-vdW-DF2": 1.55}, {"member": "bare Au(111), at 10.3 per nm²", "r²SCAN+rVV10": 1.94, "RPBE": 1.9, "rev-vdW-DF2": 1.68}, {"member": "bare Co(0001), at 14.3 per nm²", "note": "Its own record lists a doubt.", "r²SCAN+rVV10": 1.71, "RPBE": 1.55, "rev-vdW-DF2": 1.33}, {"member": "bare Cu(111), at 13.7 per nm²", "r²SCAN+rVV10": 1.14, "RPBE": 1.18, "rev-vdW-DF2": 1.12}, {"member": "bare Ir(111), at 11.8 per nm²", "r²SCAN+rVV10": 1.05, "RPBE": 0.99, "rev-vdW-DF2": 0.83}, {"member": "bare Ni(111), at 14.4 per nm²", "note": "Its own record lists a doubt.", "r²SCAN+rVV10": 1.03, "RPBE": 1.02, "rev-vdW-DF2": 0.88}, {"member": "bare Pd(111), at 11.4 per nm²", "note": "Its own record lists a doubt.", "r²SCAN+rVV10": 0.78, "RPBE": 0.68, "rev-vdW-DF2": 0.5}, {"member": "bare Pt(111), at 11.2 per nm²", "note": "Its own record lists a doubt.", "r²SCAN+rVV10": 1.36, "RPBE": 1.28, "rev-vdW-DF2": 1.08}, {"member": "bare Rh(111), at 12.1 per nm²", "note": "Its own record lists a doubt.", "r²SCAN+rVV10": 1.87, "RPBE": 1.75, "rev-vdW-DF2": 1.51}, {"member": "bare Ru(0001), at 11.9 per nm²", "r²SCAN+rVV10": 0.74, "RPBE": 0.69, "rev-vdW-DF2": 0.56}, {"member": "bare Ti(0001), at 10.1 per nm²", "note": "Its own record lists a doubt.", "r²SCAN+rVV10": 0.05, "RPBE": -0.11, "rev-vdW-DF2": -0.26}], "agreement": {"margin": 0.03, "RPBE against r²SCAN+rVV10": {"on_each_member's_sign": {"agree": 11, "disagree": 1}, "on_each_pair's_order": {"agree": 62, "disagree": 0, "too_close_to_tell": 4}, "mean_difference": -0.0608, "mean_absolute_difference_as_percent_of_the_mean_size": 6.0, "mean_absolute_difference_in_changes_between_members_as_percent_of_their_mean_size": 12.7}, "rev-vdW-DF2 against r²SCAN+rVV10": {"on_each_member's_sign": {"agree": 11, "disagree": 1}, "on_each_pair's_order": {"agree": 60, "disagree": 5, "too_close_to_tell": 1}, "mean_difference": -0.215, "mean_absolute_difference_as_percent_of_the_mean_size": 18.2, "mean_absolute_difference_in_changes_between_members_as_percent_of_their_mean_size": 23.2}}}]}